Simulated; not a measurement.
{"formula": "La2ZnSn", "space_group": "P2_1/m", "property": "magnetic ground state among collinear orders", "method": {"name": "r²SCAN", "program": "dft", "known_error": "On metals with no moment on V to Ni or in an f shell in our tests, it told rightly whether a magnet has a net moment or is an antiferromagnet in 4 of 7, gave moments to 7 of 18 that have no magnetic order, and made weak magnets' moments several times too large. Its competing phases and elements may have used any of our builds. Put on one zero, their energies agreed within 0.13 meV per atom in nine of ten, but about one magnetic run in fifty ended in another state."}, "notes": ["The moments are spins alone, and a site's is that within a sphere whose radius is about 0.4 of its atom's shortest bond.", "A label such as La1 counts that element's sites, in the structure's order.", "The values with spin–orbit coupling rest on a further run, with no atom moved and the spins started along c. All the others leave it out.", "r²SCAN can give a metal moments that are too large, or that the real one lacks, and can choose the wrong order."], "caution": "Some of these results are doubtful; see the notes after them.", "structure": {"cell": {"a": 6.42, "b": 4.42, "c": 9.119, "beta": 110.4}, "sites": [["La", "2e", 0.203, 0.25, 0.4164], ["La", "2e", 0.7256, 0.25, 0.9394], ["Zn", "2e", 0.153, 0.25, 0.7863], ["Sn", "2e", 0.6379, 0.25, 0.2909]], "relaxed_in": "r²SCAN", "starting_structure": "a calculated one from the Alexandria database"}, "values": {"magnetic_order": "antiferromagnetic", "kind_of_order_is_decided_in_this_method": true, "net_moment_μB_per_formula_unit": 0.0, "site_moments_μB": {"La1": [0.24, -0.24], "Zn": [0.08, -0.08]}, "with_spin_orbit": {"sizes_of_spin_moments_μB": {"La": {"from": 0.03, "to": 0.24}}}, "without_it_on_the_same_k_points": {"sizes_of_spin_moments_μB": {"La": {"from": 0.03, "to": 0.24}}}, "list_of_orders": [{"order": "the ground state's order (spins opposed in none of the La1–La1 pairs at 4.18 Å and all at 7.47 Å)", "energy_meV_per_magnetic_atom": 0.0}, {"order": "parallel spins (0.3 μB on La)", "energy_meV_per_magnetic_atom": 0}, {"order": "parallel spins (0.1 μB on La)", "energy_meV_per_magnetic_atom": 5.2}, {"order": "spins opposed in all of the La2–La2 pairs at 4.01 Å and none at 4.12 Å", "energy_meV_per_magnetic_atom": 22}]}, "ground_state": {"method": "r²SCAN", "program": "dft", "energy_above_hull_meV_per_atom": 53}, "notes_on_the_results": {"notes": ["By their coarse meshes of k-points, the list's energies can be several meV off.", "Spins are parallel out to 6.42 Å, and opposed in all of the La1–La1 pairs at 7.45 Å and in none at 7.47 Å. The spins form (001) layers 1.4 to 7.1 Å apart, two up and two down.", "This is the lowest state found from 26 collinear starts. The list's distances and energies, per magnetic atom, are from rougher runs with fewer k-points, on the structure relaxed from parallel spins. With the two compared states relaxed and with the full k-points, this state lies 5.6 meV per magnetic atom below parallel spins. The list leaves out further states, from +11.3 up. The atoms that count as magnetic here are half of the La."]}}